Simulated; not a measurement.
{"formula": "LiBa2Pd4Bi3", "space_group": "P-4m2", "property": "plasma frequency and Fermi velocity", "method": {"name": "r²SCAN+rVV10", "program": "The DFT code and BoltzTraP2 26.3.1", "known_error": "In our tests on 28 metals, its plasma frequencies missed the measured ones by 13% in the median and were mostly too high, most of all in the magnets Fe and FeSn, at 1.7 and 2.6 times the measured."}, "notes": ["BoltzTraP2 interpolated the bands from 544 irreducible k-points. The sums over the Fermi surface are at 300 K, without spin–orbit coupling. The plasma frequency is Drude's, unscreened. All electrons are taken to have one mean free path λ, which isn't calculated. Correlations that make electrons heavier are left out."], "values": {"plasma_frequency_eV": 3.05, "rms_fermi_velocity_1e5_m_per_s": 4.55, "resistivity_times_mean_free_path_1e-16_ohm_m2": 25.5, "lowest_plasma_frequency_eV": 1.63, "highest_plasma_frequency_eV": 3.56, "resistivity_times_mean_free_path_along_best_axis_1e-16_ohm_m2": 19.0, "resistivity_times_mean_free_path_along_worst_axis_1e-16_ohm_m2": 78.8}, "structure": {"cell": {"a": 4.766, "c": 10.943}, "sites": [["Li", "1a", 0, 0, 0], ["Ba", "2g", 0, 0.5, 0.2524], ["Pd", "1c", 0.5, 0.5, 0.5], ["Pd", "1d", 0, 0, 0.5], ["Pd", "2g", 0, 0.5, 0.8777], ["Bi", "1b", 0.5, 0.5, 0], ["Bi", "2g", 0, 0.5, 0.6273]], "relaxed_in": "r²SCAN+rVV10", "starting_structure": "a calculated one from the Alexandria database"}, "ground_state": {"method": "r²SCAN+rVV10", "program": "dft", "energy_above_hull_meV_per_atom": 11, "magnetic_order": "none"}, "notes_on_the_results": {"notes": ["The plasma frequency is 3.56 eV in the ab plane and 1.63 along c, with a root mean square of 3.05. On their own k-mesh, these sums have 0.43 states per eV and atom at the Fermi level.", "The resistivity times λ is 19.0 × 10⁻¹⁶ Ω m² in the ab plane and 78.8 along c, with a harmonic mean of 25.5."]}, "run_times": {"this_property": ["r²SCAN+rVV10 single point with band energies, 7 runs (10 atoms, 192 k-points): from 9 s (bands at 40 k-points) to 2.4 min (bands at 320 k-points) on 16 vCPUs, summing to 6.0 min.", "BoltzTraP2, band interpolation and Boltzmann transport, 4 runs (10 atoms): from 4 s (6 bands, 40 irreducible k-points) to 6 s (7 bands, 544 irreducible k-points) on 4 vCPUs (AMD EPYC), summing to 19 s.", "Together these used 97 vCPU-minutes."]}}